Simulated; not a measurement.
{"formula": "Y2SnAs", "space_group": "Cmcm", "property": "optical response and colour of a metal", "method": {"name": "r²SCAN+rVV10", "program": "dft", "known_error": "In our tests on 21 metals, its reflectance near 633 nm missed the measured one by 4 percentage points in the median, but by 19 to 28 in copper, TiN and AuAl₂, and in an earlier test by 38 in VN."}, "notes": ["The spectrum is that of independent particles, without local fields or spin–orbit coupling. The free electrons' damping isn't calculated, but taken as 0.1 eV. The transitions between bands are smeared by 0.1 eV, and their lifetimes, which would smooth peaks and dips, are left out.", "A reflectance is a flat surface's at normal incidence, and the colour is that of its mirror reflection in daylight. They and ε are means over polarisations. The film is free-standing and has that mean ε, and the sunlight is AM1.5G. The sphere is far smaller than the wavelength, and a value for a range is a mean over photon energy.", "The lowest plasmon is taken as the first energy at which ε₁ rises through zero with an ε₂ under 2, or under 5 if that zero is sharp. The strongest peak of energy loss can lie far higher. Over 8 eV ε₁ often grazes zero, so the plasmon can be many eV wide, and another zero could have counted. Its energy hasn't been tested against measurement."], "values": {"unscreened_plasma_energy_of_free_electrons_eV": 2.79, "least_unscreened_plasma_energy_over_polarisations_eV": 2.19, "polarisation_of_plasmon_and_onset": "along c", "lowest_plasmon_eV": 15.12, "interband_onset_eV": null, "reflectance_percent": {"450 nm": 41, "550 nm": 40, "633 nm": 37, "650 nm": 37}, "permittivity_at_633_nm": {"ε1": 8.4, "ε2": 9.9}, "interband_ε2": {"0.5 eV": 17, "0.75 eV": 15, "1 eV": 11, "1.25 eV": 11, "1.5 eV": 12, "2 eV": 10, "3 eV": 14, "5 eV": 8.7}, "colour_CIELAB": {"L*": 69, "a*": -1, "b*": -1, "C*": 2}, "sunlight_absorbed_by_an_opaque_piece_percent": 59, "daylight_through_a_10_nm_film_percent": 35, "width_of_hyperbolic_range_eV": 0.0, "absorption_of_a_small_sphere_in_water_um2_per_um3": {"400 to 700 nm": 12, "700 to 1350 nm": 6.3}, "mean_interband_ε2_from_800_to_2500_nm": 13}, "structure": {"cell": {"a": 4.309, "b": 23.023, "c": 4.191}, "sites": [["Y", "4c", 0, 0.0677, 0.25], ["Y", "4c", 0, 0.3115, 0.25], ["Sn", "4c", 0, 0.4532, 0.25], ["As", "4c", 0, 0.1887, 0.25]], "relaxed_in": "r²SCAN+rVV10", "starting_structure": "a calculated one from the Alexandria database"}, "ground_state": {"method": "r²SCAN+rVV10", "program": "dft", "energy_above_hull_meV_per_atom": 32, "magnetic_order": "none"}, "notes_on_the_results": {"notes": ["The free electrons' plasma energy is 2.79 eV (2.3 along a, 2.2 along b and 3.6 along c). The plasmon is given for light polarised along c, where the crystal conducts best. That polarisation's ε₁ first rises through zero at 0.91 eV, but with an ε₂ of 9.4 that is too damped to count as a plasmon. The lowest zero that is sharp, or has little loss, is the plasmon at 15.12 eV.", "Up to 8 eV, the mean ε₂ of the transitions between bands has a local peak of 14 at 3.2 eV. For light polarised along c, the ε₂ of the transitions between bands is already over 1 at 0.3 eV, the lowest energy that is looked at, so no onset is given. A clear window, in which it stays under 1 just above the plasmon, is looked for only where the plasmon lies under 5 eV.", "At 633 nm, depending on the polarisation, it reflects 33% along a, 40% along b and 37% along c, a contrast of 7 points.", "Between 0.5 and 5 eV, a small sphere of it in water absorbs with its most prominent peak at 0.92 eV, where its cross-section for each volume is 6.7 μm² per μm³ and ε is 0.32 + 9.3i for the polarisation that absorbs most. By 5 eV that cross-section has risen further, to 52. The sphere's plasmon needs ε₁ near −3.5 and a small ε₂.", "From 4.65 eV to 5.40 eV, ε₁ is negative for one polarisation and positive for another, and that is the widest of several such stretches. But to count as hyperbolic it has to be larger in size than ε₂ in both, and no such range is 0.05 eV wide. Within that stretch it comes nearest at 4.88 eV, where ε is 0.80 + 9.2i along a, −0.80 + 8.4i along b and 0.87 + 8.3i along c."]}, "run_times": {"this_property": ["r²SCAN+rVV10 single point with independent-particle optics (8 atoms, 280 k-points, 140-point k-mesh for the optics, 130 bands, k·p interpolation between the k-points): 68 s on 4 vCPUs (AMD EPYC)."]}}